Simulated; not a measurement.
{"formula": "CeRu4Sb12", "space_group": "Im-3", "property": "relaxed structure and ground state", "method": {"name": "optB86b-vdW", "program": "VASP 6.6.1", "in_general": "The crystal is relaxed with density functional theory in VASP, a plane-wave PAW code, using optB86b-vdW, a nonlocal van der Waals functional, with spin. DFT starts from a learned potential's guess (PET-MAD or PET-OMat) where that lies near the starting structure, and from the starting structure too where the guess goes far. A few collinear magnetic orders are tried wherever a moment survives, and the relaxation keeps the starting symmetry unless such an order lowers it. All this is at 0 K, for perfectly ordered crystals, without zero-point energy, spin–orbit coupling or a Hubbard U. VASP gives the energies, forces and stresses, and our own optimiser moves the atoms and the cell, with the stress corrected for the finite cutoff."}, "notes": ["Ce's 4f electrons are in the valence. Functionals often place such levels poorly, and we haven't tested optB86b-vdW on them."], "values": {"volume_Å3_per_atom": 23.83, "density_g_per_cm3": 8.22, "formation_energy_eV_per_atom": -0.301, "band_gap_eV": 0.22, "least_direct_gap_eV": 0.22, "magnetic_order": "none"}, "structure": {"cell": {"a": 9.322}, "sites": [["Ce", "2a", 0, 0, 0], ["Ru", "8c", 0.25, 0.25, 0.25], ["Sb", "24g", 0, 0.1575, 0.3385]], "relaxed_in": "optB86b-vdW", "starting_structure": "a calculated one from the Materials Project", "before_relaxation": {"space_group": "Im-3", "cell": {"a": 9.377}, "sites": [["Ce", "2a", 0, 0, 0], ["Ru", "8c", 0.25, 0.25, 0.25], ["Sb", "24g", 0, 0.158, 0.3383]]}}, "notes_on_the_results": {"notes": ["Relaxed CeRu₄Sb₁₂: space group Im-3, 17 atoms in the primitive cell, 23.83 Å³ per atom, 8.22 g/cm³", "Neighbours: Ce has 12 Sb at 3.48 Å [distorted icosahedron]. Ru has 6 Sb at 2.62 Å [octahedron, angles 85 to 95°]. Sb has 2 Ru at 2.62 Å (126° apart), 2 Sb at 2.94 and 3.01 Å and 1 Ce at 3.48 Å.", "Formation energy: −0.301 eV per atom, from fcc Ce (space group Fm-3m), hcp Ru (space group P6_3/mmc) and rhombohedral Sb (space group R-3m).", "Magnetism: no moments survive from a start with parallel spins.", "Band gap (optB86b-vdW): 0.22 eV, direct, at Γ. The conduction bands are as low at a point near k = (0.33, 0, 0), to within 0.01 eV. Here k is in the reciprocal axes of the conventional cell."]}, "run_times": {"this_calculation": ["VASP, optB86b-vdW single point, 2 runs (17 atoms): 15 min (3×3×3 k-mesh, spin-polarised, light settings) and 21 min (4×4×4 k-mesh) on 32 vCPUs (AMD EPYC).", "The learned potential PET-OMat, finite-difference Hessian to precondition DFT's relaxation (17 atoms): 7 s on 4 vCPUs (Intel Xeon).", "VASP, optB86b-vdW relaxation (17 atoms, 3×3×3 k-mesh, 4 steps): 11 min on 32 vCPUs (AMD EPYC).", "VASP, optB86b-vdW single point with band energies (17 atoms, 4×4×4 k-mesh, bands at 32 k-points): 16 min on 32 vCPUs (AMD EPYC).", "Together these used 34 vCPU-hours."]}}